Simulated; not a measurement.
{"formula": "Na2Ca3NpO6", "space_group": "C2/m", "property": "magnetic ground state among collinear orders", "method": {"name": "r²SCAN", "program": "dft", "known_error": "On compounds of Ce, Yb and the actinides in our tests, it told rightly whether a magnet has a net moment or is an antiferromagnet in 29 of 41, and gave moments to 30 of 43 that have no magnetic order."}, "notes": ["The moments are spins alone, and a site's is that within a sphere whose radius is about 0.4 of its atom's shortest bond.", "The values with spin–orbit coupling rest on a further run, with no atom moved and the spins started along c. All the others leave it out. A small change in an actinide's spin doesn't show that the coupling matters little.", "A partly filled 5f shell has several states in r²SCAN, and a calculation can end in one that is up to 0.1 eV per atom above the lowest, with another gap and another ranking of the magnetic orders.", "The moments on neptunium are the spins alone, without the orbital moment, which opposes the spin and is usually as large or larger. The real moments on neptunium, and their order, may be quite different, or they may vanish.", "The fillings of the 5f orbitals in these states weren't compared, so some of the difference between them may not be a coupling of the spins.", "r²SCAN puts the filled 5f levels of neptunium too high and the empty ones too low, so the real gap may be much wider than r²SCAN's, as it was by 1.5 to 2 eV in our tests of three dioxides.", "With spin–orbit coupling a gap in r²SCAN is usually too narrow, so it needn't be nearer the real one than the gap without."], "caution": "Some of these results are doubtful; see the notes after them.", "structure": {"cell": {"a": 5.88, "b": 10.149, "c": 5.854, "beta": 109.45}, "sites": [["Na", "4g", 0, 0.1655, 0], ["Ca", "2c", 0, 0, 0.5], ["Ca", "4h", 0, 0.3266, 0.5], ["Np", "2b", 0, 0.5, 0], ["O", "4i", 0.2788, 0, 0.2484], ["O", "8j", 0.2398, 0.3455, 0.2555]], "relaxed_in": "r²SCAN", "starting_structure": "a calculated one from the Alexandria database"}, "values": {"magnetic_order": "antiferromagnetic", "kind_of_order_is_decided_in_this_method": true, "net_moment_μB_per_formula_unit": 0.0, "site_moments_μB": {"Np": [2.61, -2.61]}, "with_spin_orbit": {"sizes_of_spin_moments_μB": {"Np": 2.47}}, "without_it_on_the_same_k_points": {"sizes_of_spin_moments_μB": {"Np": 2.61}}, "list_of_orders": [{"order": "the ground state's order (spins opposed in 2/3 of the Np–Np pairs at 5.86 Å and all at 5.88 Å)", "energy_meV_per_magnetic_atom": -152}, {"order": "spins opposed in 1/3 of the Np–Np pairs at 5.86 Å and all at 5.88 Å", "energy_meV_per_magnetic_atom": -152}, {"order": "spins opposed in all of the Np–Np pairs at 5.86 Å and none at 5.88 Å", "energy_meV_per_magnetic_atom": -0.1}, {"order": "spins opposed in 2/3 of the Np–Np pairs at 5.86 Å and none at 5.88 Å", "energy_meV_per_magnetic_atom": 0.0}, {"order": "parallel spins", "energy_meV_per_magnetic_atom": 0}]}, "ground_state": {"method": "r²SCAN", "program": "dft", "energy_above_hull_meV_per_atom": 0}, "notes_on_the_results": {"notes": ["By their coarse meshes of k-points, the list's energies can be several meV off.", "Spins are opposed in 2/3 of the Np–Np pairs at 5.86 Å and in all at 5.88 Å. The spins form alternating (1 1 −1) layers, 4.3 Å apart.", "This is the lowest state found from seven collinear starts. The list's distances and energies, per Np, are from rougher runs with fewer k-points, on the structure relaxed from parallel spins. With the full k-points, and relaxed only where that promised a gain, this state lies 152 meV per Np below parallel spins. Relaxing this order promised next to no gain, so its structure is the one to which the parallel start relaxed. The list leaves out further states, from +0.2 up."]}}